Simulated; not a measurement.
{"formula": "CrRhO4", "space_group": "Cmmm", "property": "optical response and colour of a metal", "method": {"name": "r²SCAN+U (U = 1 eV on Cr)", "program": "dft", "known_error": "In our tests on 21 metals, its reflectance near 633 nm missed the measured one by 4 percentage points in the median, but by 19 to 28 in copper, TiN and AuAl₂, and in an earlier test by 38 in VN."}, "notes": ["The spectrum is that of independent particles, without local fields or spin–orbit coupling. The free electrons' damping isn't calculated, but taken as 0.1 eV. The transitions between bands are smeared by 0.1 eV, and their lifetimes, which would smooth peaks and dips, are left out.", "A reflectance is a flat surface's at normal incidence, and the colour is that of its mirror reflection in daylight. They and ε are means over polarisations. The film is free-standing and has that mean ε, and the sunlight is AM1.5G. The sphere is far smaller than the wavelength, and a value for a range is a mean over photon energy. The dip is the lowest clear local minimum from 390 to 750 nm, and its place is only rough.", "These are the figures of the magnetic order that is given, and can change much with that order. The plasma energy and colour can be far off if the moments are false.", "The lowest plasmon is taken as the first energy at which ε₁ rises through zero with an ε₂ under 2, or under 5 if that zero is sharp. The strongest peak of energy loss can lie far higher. Over 8 eV ε₁ often grazes zero, so the plasmon can be many eV wide, and another zero could have counted. Its energy hasn't been tested against measurement.", "The remaining notes are on the crystal's structure and ground state.", "r²SCAN+U can choose the wrong magnetic order, or give one to a crystal that really has none."], "caution": "The crystal's structure or ground state is in some doubt; see the notes after the results.", "structure": {"cell": {"a": 6.296, "b": 6.311, "c": 3.011}, "sites": [["Cr", "2a", 0, 0, 0], ["Rh", "2c", 0.5, 0, 0.5], ["O", "4h", 0.1911, 0, 0.5], ["O", "4i", 0, 0.3003, 0]], "relaxed_in": "r²SCAN+U (U = 1 eV on Cr)", "starting_structure": "a calculated one, made by putting other elements into a structure from the Materials Project or the Crystallography Open Database and relaxing it with the learned potential PET-OMat"}, "values": {"unscreened_plasma_energy_of_free_electrons_eV": 2.24, "least_unscreened_plasma_energy_over_polarisations_eV": 2.15, "polarisation_of_plasmon_and_onset": "none, as they are those of the mean ε", "lowest_plasmon_eV": 10.35, "interband_onset_eV": null, "reflectance_percent": {"450 nm": 26, "550 nm": 20, "633 nm": 20, "650 nm": 21}, "permittivity_at_633_nm": {"ε1": 3.4, "ε2": 3.9}, "dip_in_reflectance": {"wavelength_nm": 570, "reflectance_percent": 18}, "interband_ε2": {"0.5 eV": 19, "0.75 eV": 13, "1 eV": 14, "1.25 eV": 12, "1.5 eV": 6.8, "2 eV": 3.7, "3 eV": 5.8, "5 eV": 7.8}, "colour_CIELAB": {"L*": 52, "a*": 2, "b*": -10, "C*": 10}, "sunlight_absorbed_by_an_opaque_piece_percent": 67, "daylight_through_a_10_nm_film_percent": 70, "width_of_hyperbolic_range_eV": 0.0, "absorption_of_a_small_sphere_in_water_um2_per_um3": {"400 to 700 nm": 10, "700 to 1350 nm": 13}, "mean_interband_ε2_from_800_to_2500_nm": 13}, "ground_state": {"method": "r²SCAN+U", "program": "dft", "energy_above_hull_meV_per_atom": 4, "magnetic_order": "ferrimagnetic"}, "notes_on_the_results": {"notes": ["The free electrons' plasma energy is 2.24 eV (2.4 along a, 2.2 along b and 2.2 along c). The mean ε₁ first rises through zero at 0.70 eV, but with an ε₂ of 15 that is too damped to count as a plasmon. The lowest zero that is sharp, or has little loss, is the plasmon at 10.35 eV.", "Up to 8 eV, the mean ε₂ of the transitions between bands has local peaks of 6.9 at 3.6 eV and 10 at 6.3 eV. It is already over 1 at 0.3 eV, the lowest energy that is looked at, so no onset is given. A clear window, in which it stays under 1 just above the plasmon, is looked for only where the plasmon lies under 5 eV.", "At 633 nm, by axis, ε is 3.4 + 5.6i along a, 4.7 + 3.6i along b and 2.0 + 2.5i along c. Depending on the polarisation, it reflects 26% along a, 20% along b and 13% along c, a contrast of 12 points by the unrounded values.", "Between 0.5 and 5 eV, a small sphere of it in water absorbs with its most prominent peak at 1.56 eV, where its cross-section for each volume is 17 μm² per μm³ and ε is −0.90 + 7.5i for the polarisation that absorbs most. By 5 eV that cross-section has risen further, to 34. The sphere's plasmon needs ε₁ near −3.5 and a small ε₂.", "From 0.93 eV to 1.72 eV, ε₁ is negative for one polarisation and positive for another, and that is the widest of several such stretches. But to count as hyperbolic it has to be larger in size than ε₂ in both, and no such range is 0.05 eV wide. Within that stretch it comes nearest at 1.42 eV, where ε is 0.92 + 7.0i along a, 0.00 + 7.1i along b and −1.3 + 10i along c.", "The remaining notes are on the crystal's structure and ground state.", "The crystal comes out as a metal with its U, which suits insulators: a U favours moments, and an order of charges or orbitals that would open a gap can be missed.", "The ground state leaves out spin–orbit coupling, which is strong on Rh, and can change or remove the moments, and with them the order and any gap."]}, "run_times": {"this_property": ["r²SCAN+U single point with independent-particle optics (6 atoms, 1,440 k-points, 360-point k-mesh for the optics, 60 bands, k·p interpolation between the k-points, spin-polarised): 84 s on 4 vCPUs (AMD EPYC)."]}}